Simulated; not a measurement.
{"formula": "MgCu4Zn8", "space_group": "I4/m", "property": "optical response and colour of a metal", "method": {"name": "r²SCAN", "program": "dft", "known_error": "In our tests on 21 metals, its reflectance near 633 nm missed the measured one by 4 percentage points in the median, but by 19 to 28 in copper, TiN and AuAl₂, and in an earlier test by 38 in VN."}, "notes": ["The spectrum is that of independent particles, without local fields or spin–orbit coupling. The free electrons' damping isn't calculated, but taken as 0.1 eV. The transitions between bands are smeared by 0.1 eV, and their lifetimes, which would smooth peaks and dips, are left out.", "A reflectance is a flat surface's at normal incidence, and the colour is that of its mirror reflection in daylight. They and ε are means over polarisations. The film is free-standing and has that mean ε, and the sunlight is AM1.5G. The sphere is far smaller than the wavelength, and a value for a range is a mean over photon energy. The dip is the lowest clear local minimum from 390 to 750 nm, and its place is only rough.", "r²SCAN puts the filled d bands of Cu too high, so any transitions from them begin too low, in a true metal by some tenths of an eV.", "The lowest plasmon is taken as the first energy at which ε₁ rises through zero with an ε₂ under 2, or under 5 if that zero is sharp. The strongest peak of energy loss can lie far higher. Over 8 eV ε₁ often grazes zero, so the plasmon can be many eV wide, and another zero could have counted. Its energy hasn't been tested against measurement."], "caution": "The crystal's structure or ground state is in some doubt; see the notes after the results.", "structure": {"cell": {"a": 10.977, "c": 2.901}, "sites": [["Mg", "2a", 0, 0, 0], ["Cu", "8h", 0.2888, 0.4704, 0], ["Zn", "8h", 0.0914, 0.6104, 0], ["Zn", "8h", 0.1574, 0.2087, 0]], "relaxed_in": "r²SCAN", "starting_structure": "a calculated one from the Alexandria database"}, "values": {"unscreened_plasma_energy_of_free_electrons_eV": 7.96, "polarisation_of_plasmon_and_onset": "none, as they are those of the mean ε", "lowest_plasmon_eV": 12.88, "interband_onset_eV": null, "reflectance_percent": {"450 nm": 71, "550 nm": 66, "633 nm": 64, "650 nm": 64}, "permittivity_at_633_nm": {"ε1": -7.8, "ε2": 28}, "dip_in_reflectance": {"wavelength_nm": 740, "reflectance_percent": 61}, "interband_ε2": {"0.5 eV": 48, "0.75 eV": 19, "1 eV": 13, "1.25 eV": 14, "1.5 eV": 18, "2 eV": 27, "3 eV": 15, "5 eV": 4.0}, "plasmonic_quality_−ε1/ε2_at_633_nm": 0.28, "colour_CIELAB": {"L*": 85, "a*": 0, "b*": -3, "C*": 3}, "sunlight_absorbed_by_an_opaque_piece_percent": 26, "daylight_through_a_10_nm_film_percent": 14, "width_of_hyperbolic_range_eV": 0.0, "absorption_of_a_small_sphere_in_water_um2_per_um3": {"400 to 700 nm": 10, "700 to 1350 nm": 4.3}, "mean_interband_ε2_from_800_to_2500_nm": 19}, "ground_state": {"method": "r²SCAN", "program": "dft", "energy_above_hull_meV_per_atom": 67, "magnetic_order": "none"}, "notes_on_the_results": {"notes": ["The free electrons' plasma energy is 7.96 eV (7.9 across c and 8.0 along c). With the transitions between bands, the lowest plasmon lies at 12.88 eV, where the mean ε₁ rises through zero and ε₂, with the free electrons' part, is 0.89.", "Up to 8 eV, the mean ε₂ of the transitions between bands has a local peak of 27 at 2.0 eV. It is already over 1 at 0.3 eV, the lowest energy that is looked at, so no onset is given. A clear window, in which it stays under 1 just above the plasmon, is looked for only where the plasmon lies under 5 eV.", "At 633 nm, depending on the polarisation, it reflects 66% across c and 60% along c, a contrast of 6 points.", "The absorption of a small sphere of it in water has no strong, clear peak between 0.5 and 5 eV, but rises to 111 μm² per μm³ by 5 eV. The sphere's plasmon needs ε₁ near −3.5 and a small ε₂.", "The remaining notes are on the crystal's structure and ground state.", "The crystal's relaxation moved far from the starting structure.", "Another structure of this formula, one from Alexandria in space group I4/mmm, lies 45 meV per atom below the crystal."]}, "run_times": {"this_property": ["r²SCAN single point with independent-particle optics (13 atoms, 324 k-points, 162-point k-mesh for the optics, 148 bands, k·p interpolation between the k-points): 1.8 min on 4 vCPUs (Intel Xeon)."]}}